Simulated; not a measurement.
{"material": "amorphous Al₂O₃", "defect": "Hf in place of Al", "method": "These results are calculated by density functional theory, in the hybrid HSE06 unless a key names another functional. The film is modelled by 6 periodic cells, with no surface, which were chosen from 8 for a low energy and a wide gap. First the learned potential PET-MAD-S 1.6 quenched them from the melt at about 60 K/ps, with springs to keep hot anions from pairing. r²SCAN then aged each by keeping whichever of over 100 local disturbances lowered it, and r²SCAN+rVV10 relaxed it to zero stress. Plain r²SCAN then relaxed its atoms once more. Each site is a random Al atom of a cell. The film only relaxes about the defect, and isn't melted or annealed with it, so an impurity that was there during growth may be bonded otherwise. Our plane-wave PAW DFT code relaxed each charge at fixed volume and spin, first in r²SCAN (500 eV) from distorted starts and from the neighbouring charges' structures, and then in HSE06 (450 eV) from the best of those, at the k-point (¼, ¼, ¼), with Γ too for the band edges. Spin–orbit coupling and zero-point motion are left out. Charged cells have Kumagai and Oba's correction, and vertical levels that of Gake et al., both in our own code, with the film's dielectric constants from perturbation theory in r²SCAN, at Γ in one to three of its cells.", "known_error": "In our tests, mostly on vacancies, H and main-group guests in oxides and nitrides, a site's thermodynamic level in HSE06 moved by 0.05 eV in VASP at the same structures (root mean square), by 0.2 in a cell four times as large, and by 0.2 with 60% more starts, which moved a mean of six sites by 0.1. Most hardly moved, and a few by 1 eV or more. Those starts moved HSE06's vertical levels by 0.4 eV, and formation energies in both HSE06 and r²SCAN by 0.2, apart from two sites in Si₃N₄. Where we compared them, HSE06's gaps of such cells lay from about 1.5 eV under measured ones (SiO₂ and AlN) to about 1 over (Nb₂O₅), so whether a level near an edge is in a real film's gap isn't settled.", "check_against_measurements": "In HSE06, eleven vertical levels in amorphous oxides were 0.9 eV from measured absorption, photoemission and detrapping energies (root mean square), which misses our bar of 0.6, though an absorption also has the attraction that these leave out. The error in a change was 1.2 eV, against 2.1 for predicting none. HSE06's thermodynamic levels in two silicate glasses failed against redox potentials in melts: under 80% of pairs were in order, and changes were worse than predicting none. A melt compensates each charge and these cells don't, and the errors follow the defect's charge, by about 1 eV for each unit.", "definitions": "A level is the Fermi level at which two relaxed charges are equal in energy, whatever barrier lies between them. A vertical level keeps the atoms of its first charge, and has no attraction between electron and hole. Each method's edges are its own highest filled and lowest empty levels of the same cell with nothing added. They can be tail states, and they and the film's own traps can lie on the miscoordinated atoms that a fast quench leaves. U is the level at which a charge gains an electron less that at which it loses one. It is given only at sites where every carrier is on or beside the defect, and the spin on the Hf changes in both steps with no bond between anions made or broken, so its mean needn't be the difference of the mean levels. A carrier counts as spread if under about half of it lies in a sphere of 15 atoms' volume. So small a cell can't hold a shallow, hydrogen-like state. A state with no unpaired electron is spin-restricted. Each method has its own state of each charge, which is the lowest that it found, except that one with a spread carrier has to be 0.7 eV lower to count, and one with a carrier trapped elsewhere 0.5 eV. Charges that weren't tried can be lower, as the film itself can trap further carriers. A bond is any contact within 0.45 Å of the covalent radii's sum that no third atom bridges at over 80°. Formation energies have the Fermi level at the method's own valence edge, and exchange atoms with hcp Hf and fcc Al. They leave out what the glass itself gained, where undoing the defect shows a gain. If the Hf held all the change, its formal valence would be the charge plus 3.", "charges_tried": ["+1", "0", "−1"], "sites": 6, "levels": [{"charges": "+1/0", "above_valence_edge_in_hse06_ev": {"mean": 5.02, "standard_deviation": 0.3, "sites": 6}, "below_conduction_edge_in_hse06_ev": {"mean": 0.44, "standard_deviation": 0.29, "sites": 6}, "above_valence_edge_by_site_in_hse06_ev": [4.74, 5.43, 5.33, 5.0, 4.91, 4.73], "above_valence_edge_in_r2scan_ev": {"mean": 4.11, "standard_deviation": 0.31, "sites": 6}}, {"charges": "0/−1", "above_valence_edge_in_hse06_ev": {"mean": 4.79, "standard_deviation": 0.55, "sites": 6}, "below_conduction_edge_in_hse06_ev": {"mean": 0.67, "standard_deviation": 0.44, "sites": 6}, "above_valence_edge_by_site_in_hse06_ev": [5.41, 5.45, 4.74, 4.43, 4.06, 4.66], "above_valence_edge_where_all_carriers_are_on_or_beside_the_defect_in_hse06_ev": {"mean": 4.86, "standard_deviation": 0.58, "sites": 5}, "above_valence_edge_in_r2scan_ev": {"mean": 4.0, "standard_deviation": 0.54, "sites": 6}, "notes_on_hse06": ["At 1 of the 6 sites a carrier lies mainly on the film's atoms beyond the defect's first neighbours at charge −1, in a trap that the film has anyway or that the defect made."]}, {"charges": "+1/−1", "above_valence_edge_in_hse06_ev": {"mean": 4.91, "standard_deviation": 0.34, "sites": 6}, "below_conduction_edge_in_hse06_ev": {"mean": 0.56, "standard_deviation": 0.25, "sites": 6}, "above_valence_edge_by_site_in_hse06_ev": [5.07, 5.44, 5.03, 4.72, 4.48, 4.69], "above_valence_edge_where_all_carriers_are_on_or_beside_the_defect_in_hse06_ev": {"mean": 4.94, "standard_deviation": 0.37, "sites": 5}, "above_valence_edge_in_r2scan_ev": {"mean": 4.05, "standard_deviation": 0.34, "sites": 6}, "notes_on_hse06": ["At 1 of the 6 sites a carrier lies mainly on the film's atoms beyond the defect's first neighbours at charge −1, in a trap that the film has anyway or that the defect made."]}], "vertical_levels": [{"from_charge": "+1", "to_charge": "0", "above_valence_edge_in_hse06_ev": {"mean": 5.78, "sites": 1}, "below_conduction_edge_in_hse06_ev": {"mean": -0.11, "sites": 1}, "above_valence_edge_by_site_in_hse06_ev": [5.78, null, null, null, null, null], "notes_on_hse06": ["At 1 of the 6 sites it lies within the conduction band.", "At 5 of the 6 sites there is no value, as a carrier lay away from the defect, the orbital nearest the gap wasn't the defect's, the changed state wasn't found on it, or a calculation failed. The mean leaves such sites out."]}, {"from_charge": "0", "to_charge": "+1", "above_valence_edge_in_hse06_ev": {"mean": 3.31, "standard_deviation": 0.49, "sites": 6}, "below_conduction_edge_in_hse06_ev": {"mean": 2.15, "standard_deviation": 0.41, "sites": 6}, "above_valence_edge_by_site_in_hse06_ev": [3.57, 3.47, 3.98, 3.01, 2.55, 3.3]}, {"from_charge": "0", "to_charge": "−1", "above_valence_edge_in_hse06_ev": {"mean": 5.89, "sites": 1}, "below_conduction_edge_in_hse06_ev": {"mean": -0.58, "sites": 1}, "above_valence_edge_by_site_in_hse06_ev": [null, null, null, null, 5.89, null], "notes_on_hse06": ["At 5 of the 6 sites there is no value, as a carrier lay away from the defect, the orbital nearest the gap wasn't the defect's, the changed state wasn't found on it, or a calculation failed. The mean leaves such sites out.", "At 1 of the 6 sites it lies within the conduction band."]}, {"from_charge": "−1", "to_charge": "0", "above_valence_edge_in_hse06_ev": {"mean": 2.97, "standard_deviation": 0.53, "sites": 4}, "below_conduction_edge_in_hse06_ev": {"mean": 2.49, "standard_deviation": 0.47, "sites": 4}, "above_valence_edge_by_site_in_hse06_ev": [2.93, 3.65, null, null, 2.35, 2.94], "notes_on_hse06": ["At 2 of the 6 sites there is no value, as a carrier lay away from the defect, the orbital nearest the gap wasn't the defect's, the changed state wasn't found on it, or a calculation failed. The mean leaves such sites out."]}], "u_by_charge_in_hse06_ev": {"0": {"mean": -0.16, "standard_deviation": 0.59, "sites": 5}}, "states_in_hse06": [{"charge": "+1", "sites_where_it_is_the_lowest_of_the_charges_tried_somewhere_in_the_gap": 6, "sites_by_unpaired_electrons": {"0": 6}, "bonds_of_the_added_Hf": {"O": {"mean_number": 5.8, "mean_length_angstrom": 2.1}}, "formation_energy_in_r2scan_ev": {"mean": -2.42, "standard_deviation": 0.41, "sites": 6}}, {"charge": "0", "sites_by_where_its_carriers_lie": {"on or beside the defect": 6}, "sites_where_it_is_the_lowest_of_the_charges_tried_somewhere_in_the_gap": 2, "sites_by_unpaired_electrons": {"1": 6}, "sites_by_element_with_most_spin": {"Hf": 6}, "spin_on_the_added_Hf_where_the_state_has_unpaired_electrons": {"mean": 0.49, "standard_deviation": 0.06, "sites": 6}, "bonds_of_the_added_Hf": {"O": {"mean_number": 5.5, "mean_length_angstrom": 2.13}}, "formation_energy_in_r2scan_ev": {"mean": 1.69, "standard_deviation": 0.39, "sites": 6}}, {"charge": "−1", "sites_by_where_its_carriers_lie": {"on or beside the defect": 5, "some trapped elsewhere in the film": 1}, "sites_where_it_is_the_lowest_of_the_charges_tried_somewhere_in_the_gap": 6, "sites_by_unpaired_electrons": {"0": 6}, "the_guests_spin_and_bonds_are_of": "the 5 of these sites with no carrier elsewhere", "bonds_of_the_added_Hf": {"O": {"mean_number": 5.2, "mean_length_angstrom": 2.15}, "Al": {"mean_number": 0.6, "mean_length_angstrom": 3.05}}, "formation_energy_in_r2scan_ev": {"mean": 5.69, "standard_deviation": 0.74, "sites": 6}}], "film": {"cells": 6, "atoms_in_a_cell": {"Al": 44, "O": 66}, "atoms_of_all_its_cells_by_number_of_bonds_in_r2scan": {"Al": {"4": 123, "5": 122, "6": 19}, "O": {"2": 13, "3": 342, "4": 41}}, "density_in_r2scan_rvv10_g_per_cm3": 3.18, "static_dielectric_constant_in_r2scan": 7.95, "electronic_dielectric_constant_in_r2scan": 2.79, "gap_in_hse06_ev": 5.46, "gap_in_r2scan_ev": 4.36, "cells_found_to_trap_one_hole_stably_with_nothing_added_in_hse06": "6 of 6", "level_of_that_hole_above_valence_edge_in_hse06_ev": {"mean": 0.62, "standard_deviation": 0.25, "sites": 6}, "cells_found_to_trap_one_electron_stably_with_nothing_added_in_hse06": "0 of 6"}, "run_times": ["a batch of r²SCAN relaxations in our DFT code, 83 runs (110 atoms): 11 to 447 s each on 16 vCPUs (AMD EPYC, Intel Xeon).", "a batch of r²SCAN single points in our DFT code, 6 runs (110 atoms): 9 to 12 s each on 16 vCPUs (AMD EPYC).", "a batch of HSE06 relaxations in our DFT code, 30 runs (110 atoms): 39 to 585 s each on 16 vCPUs (AMD EPYC).", "a batch of HSE06 single points in our DFT code, 12 runs (110 atoms): 19 to 314 s each on 16 vCPUs (AMD EPYC)."]}